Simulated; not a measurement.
{"material": "Ti₃AlC₂ on AlSb(001)", "family": "metallic compounds on III–V and II–VI semiconductors", "design": {"semiconductor": "AlSb", "face": "(001)", "contact": "Ti3AlC2"}, "name": "Ti₃AlC₂ on AlSb(001)", "semiconductor": "AlSb", "semiconductor_face": "(001)", "contact": "Ti3AlC2", "contact_structure": "MAX phase", "contact_space_group": "P6_3/mmc", "spin": "none, so any magnetic order is left out", "terminating_element": null, "segregated_element": null, "method": "Periodic cells of alternating semiconductor and contact, each with two interfaces and its own orientation of the contact, which takes the strain. The learned potential PET-MAD chose each cell's endings and arrangement. Our DFT code then relaxed all but the semiconductor's middle in r²SCAN (PAW, 480 eV). A barrier joins r²SCAN's Fermi level to the bulk's HSE06 band edges through the electrostatic potential in that middle, with spin–orbit coupling in the valence edge. It and the interface energy are means of the cell's two interfaces. The interface energy is against the bulk semiconductor and the strained contact, whose strain energy is the learned potential's, at the chemical potentials given, which are in the middle of any range that is left free, and against the pure element for any added atoms. That with no reservoir has each cell at the potentials that favour it least, of those that the two crystals allow. A relaxation has settled once its forces are under 0.12 eV/Å and the next step promises under 0.03 eV, or once they are under 0.35 eV/Å and two steps have gained under 0.03 eV.", "check_against_measurements": {"summary": "This method failed its comparison with measurements on such contacts. Against 47 published barriers of cleanly laid contacts on III–V crystals, nearly all pure metals and two on an antimony-covered face, it was 0.30 eV off (root mean square), and 0.19 eV too low on average. The difference between two contacts on one crystal was 0.22 eV off, which is worse than the 0.17 eV of predicting none, though the difference between two semiconductors under one metal did beat that. These compounds, the ordered alloys and interface energies are unchecked. So these values are this method's, and aren't known to be a real contact's.", "properties": {}}, "notes": ["every interface is clean and at 0 K; the search lets the outer 3 to 4 Å of each crystal mix, which for a reactive metal can take up most or all of the contact, as that may be only 11 Å thick", "the search is short and can miss the lowest arrangement, and the barriers have no image lowering or band bending", "the k-mesh is shifted to leave out the zone's centre, so states at a band's very edge aren't sampled; a negative barrier means that the Fermi level lies in the band, and its size is rough", "VASP supplied the band edges' small steps from the k-mesh to the true extrema, and the spin–orbit shift"], "electron_barrier_eV": 1.0, "hole_barrier_eV": 0.57, "hse06_band_gap_eV": 1.57, "interface_energy_J_per_m2": 0.97, "interface_energy_with_no_reservoir_J_per_m2": 1.26, "values_are": "means over the cells", "cells_without_a_result": 0, "barrier_standard_error_eV": 0.1, "barrier_standard_error_is": "from the difference between a cell's two interfaces", "chemical_potentials_against_the_elements_eV": {"Al": -0.27, "Sb": -0.27, "Ti": -0.88, "C": -1.33}, "cells": [{"contact_face": "(0001)", "contact_strains_percent": [0.7, -3.1], "area_angstrom2": 95.5, "formula": "C48Al54Sb47Ti72", "electron_barrier_eV": 0.96, "hole_barrier_eV": 0.61, "interface_energy_J_per_m2": 0.9, "rough_electron_barriers_at_the_semiconductors_upper_and_lower_faces_from_the_field_in_its_middle_eV": [0.76, 1.16], "k_mesh": [4, 2, 1], "largest_force_eV_per_angstrom": 0.119, "relaxation_settled": true, "thickest_mixed_layer_angstrom": 0.0, "contact_atoms": 132, "contact_atoms_over_3.6_angstrom_from_the_semiconductors": 103, "structure_from_the_learned_potential": {"lattice_angstrom": [[4.37, 4.37, 0.0], [-13.11, 8.74, 0.0], [2.386, -0.826, 43.127]], "species": ["Ti", "Ti", "Ti", "Ti", "Ti", "Ti", "Ti", "Ti", "Ti", "Ti", "Ti", "Ti", "C", "C", "C", "C", "C", "C", "C", "C", "C", "C", "C", "C", "Ti", "Ti", "Ti", "Ti", "Ti", "Ti", "Ti", "Ti", "Ti", "Ti", "Ti", "Ti", "Sb", "Sb", "Sb", "Al", "Sb", "Sb", "Al", "Al", "Sb", "Al", "Al", "Al", "Sb", "Sb", "Sb", "Sb", "Sb", "Al", "Al", "Al", "Al", "Al", "Sb", "Sb", "Sb", "Sb", "Sb", "Al", "Al", "Al", "Al", "Al", "Sb", "Sb", "Sb", "Sb", "Sb", "Al", "Al", "Al", "Al", "Al", "Sb", "Sb", "Sb", "Sb", "Sb", "Al", "Al", "Al", "Al", "Al", "Sb", "Sb", "Sb", "Sb", "Sb", "Al", "Al", "Al", "Al", "Al", "Sb", "Sb", "Sb", "Sb", "Sb", "Al", "Al", "Al", "Al", "Al", "Sb", "Sb", "Sb", "Sb", "Sb", "Al", "Al", "Al", "Al", "Al", "Sb", "Al", "Sb", "Sb", "Sb", "Sb", "Sb", "Ti", "Ti", "Ti", "Ti", "Ti", "Ti", "Ti", "Ti", "Ti", "Ti", "Ti", "Ti", "C", "C", "C", "C", "C", "C", "C", "C", "C", "C", "C", "C", "Ti", "Ti", "Ti", "Ti", "Ti", "Ti", "Ti", "Ti", "Ti", "Ti", "Ti", "Ti", "C", "C", "C", "C", "C", "C", "C", "C", "C", "C", "C", "C", "Ti", "Ti", "Ti", "Ti", "Ti", "Ti", "Ti", "Ti", "Ti", "Ti", "Ti", "Ti", "Al", "Al", "Al", "Al", "Al", "Al", "Al", "Al", "Al", "Al", "Al", "Al", "Ti", "Ti", "Ti", "Ti", "Ti", "Ti", "Ti", "Ti", "Ti", "Ti", "Ti", "Ti", "C", "C", "C", "C", "C", "C", "C", "C", "C", "C", "C", "C"], "cartesian_positions_angstrom": [[-4.449, 3.744, -17.587], [-2.273, 5.923, -17.583], [0.663, 5.189, -17.592], [-1.528, 3.006, -17.586], [1.378, 2.287, -17.563], [3.559, 4.478, -17.559], [-3.011, 8.838, -17.531], [-8.82, 10.287, -17.517], [-5.191, 6.654, -17.522], [-11.003, 8.106, -17.512], [-5.923, 9.566, -17.491], [-8.106, 7.38, -17.486], [-3.214, 2.515, -16.342], [-1.04, 4.693, -16.312], [-1.776, 7.621, -16.283], [1.854, 4.002, -16.278], [-0.317, 1.819, -16.274], [-8.344, 12.002, -16.225], [-3.953, 5.423, -16.244], [-10.531, 9.815, -16.21], [-4.707, 8.325, -16.197], [-6.887, 6.144, -16.181], [-7.624, 9.084, -16.161], [-9.796, 6.897, -16.159], [-0.546, 6.388, -15.285], [-10.043, 11.53, -15.193], [-2.717, 4.193, -15.211], [-12.238, 9.334, -15.171], [-5.647, 4.925, -15.152], [0.187, 3.51, -15.16], [-3.436, 7.111, -15.129], [-4.225, 9.991, -15.088], [2.357, 5.691, -15.125], [-6.408, 7.843, -15.082], [-7.134, 10.8, -15.072], [-9.322, 8.615, -15.05], [-3.602, 2.63, -12.965], [-1.971, 5.693, -12.949], [-5.021, 6.534, -12.846], [-2.796, 8.644, -12.839], [-8.918, 10.64, -12.797], [-0.029, 1.883, -12.81], [-6.092, 9.436, -12.788], [2.072, 3.888, -12.79], [-8.345, 7.133, -12.755], [-11.087, 8.465, -12.728], [-1.942, 2.248, -10.905], [-6.603, 6.766, -10.659], [-2.277, 8.542, -10.093], [-10.921, 8.251, -10.06], [-6.488, 9.38, -10.028], [2.128, 4.173, -10.036], [-2.126, 4.665, -9.913], [-8.769, 8.81, -8.604], [-8.713, 13.023, -8.586], [-4.376, 4.35, -8.538], [-4.382, 8.795, -8.467], [-0.007, 4.348, -8.403], [0.0, 2.099, -6.973], [-8.692, 6.636, -6.966], [-8.762, 10.915, -6.945], [0.014, 6.571, -6.932], [-4.411, 6.557, -6.979], [-6.555, 10.925, -5.408], [-2.185, 6.555, -5.408], [-6.555, 6.555, -5.408], [2.185, 2.185, -5.408], [-2.185, 2.185, -5.408], [-10.925, 8.74, -3.863], [-6.555, 4.37, -3.863], [-6.555, 8.74, -3.863], [2.185, 4.37, -3.863], [-2.185, 4.37, -3.863], [-4.37, 8.74, -2.318], [0.0, 4.37, -2.318], [-4.37, 4.37, -2.318], [-8.74, 8.74, -2.318], [-8.74, 13.11, -2.318], [-8.74, 6.555, -0.772], [0.0, 6.555, -0.772], [-4.37, 6.555, -0.772], [-8.74, 10.925, -0.772], [0.0, 2.185, -0.772], [-2.185, 6.555, 0.772], [2.185, 2.185, 0.772], [-2.185, 2.185, 0.772], [-6.555, 6.555, 0.772], [-6.555, 10.925, 0.772], [-6.555, 4.37, 2.318], [2.185, 4.37, 2.318], [-2.185, 4.37, 2.318], [-6.555, 8.74, 2.318], [-10.925, 8.74, 2.318], [0.0, 4.37, 3.863], [-8.74, 8.74, 3.863], [-8.74, 13.11, 3.863], [-4.37, 4.37, 3.863], [-4.37, 8.74, 3.863], [0.0, 6.555, 5.408], [-8.74, 10.925, 5.408], [0.0, 2.185, 5.408], [-4.37, 6.555, 5.408], [-8.74, 6.555, 5.408], [2.184, 2.216, 6.874], [-6.559, 6.53, 7.128], [-6.553, 10.843, 6.917], [-2.178, 2.14, 6.852], [-2.204, 6.604, 6.99], [-11.08, 8.729, 8.279], [-2.084, 4.296, 8.345], [2.251, 4.378, 8.405], [-6.448, 8.831, 8.674], [-2.271, 8.672, 8.768], [-8.901, 8.98, 9.636], [0.094, 4.29, 9.888], [-4.192, 4.225, 9.955], [0.017, 0.049, 9.962], [-3.317, 8.707, 11.475], [-8.956, 10.98, 11.421], [-6.382, 9.318, 11.491], [0.504, 6.4, 11.495], [-5.597, 6.379, 11.523], [-8.815, 7.11, 11.523], [0.424, 2.175, 11.511], [-2.567, 5.892, 11.545], [-4.724, 9.895, 13.767], [-6.888, 7.743, 13.77], [2.537, 2.634, 13.752], [-3.279, 4.139, 13.788], [0.342, 0.467, 13.769], [-3.975, 7.065, 13.803], [-7.594, 10.635, 13.802], [-9.781, 8.464, 13.813], [1.813, 5.632, 13.831], [-6.182, 4.853, 13.863], [-0.369, 3.414, 13.841], [-1.102, 6.316, 13.892], [-11.063, 9.702, 14.81], [1.335, 3.896, 14.837], [-8.866, 11.876, 14.854], [-8.125, 8.968, 14.868], [-7.397, 6.057, 14.888], [-0.834, 1.706, 14.876], [-5.921, 11.166, 14.877], [-4.471, 5.343, 14.906], [-5.217, 8.241, 14.906], [-1.599, 4.619, 14.912], [-2.303, 7.53, 14.949], [0.622, 6.802, 14.944], [3.034, 4.364, 16.168], [-11.535, 8.015, 16.162], [-9.351, 10.198, 16.168], [-6.429, 9.465, 16.187], [-8.61, 7.278, 16.189], [0.856, 2.186, 16.18], [-5.7, 6.56, 16.209], [-3.527, 8.745, 16.216], [-2.061, 2.922, 16.209], [-2.804, 5.831, 16.225], [-4.967, 3.65, 16.228], [0.123, 5.097, 16.218], [-6.919, 7.772, 17.503], [-4.01, 7.048, 17.524], [-4.737, 9.959, 17.505], [-6.193, 4.863, 17.524], [-3.276, 4.132, 17.526], [-0.358, 3.397, 17.503], [2.552, 2.669, 17.478], [-1.092, 6.316, 17.524], [1.825, 5.583, 17.501], [0.366, 0.485, 17.476], [-9.832, 8.497, 17.482], [-7.649, 10.683, 17.479], [-8.143, 8.995, 18.577], [-5.232, 8.269, 18.603], [-5.959, 11.18, 18.578], [-7.416, 6.084, 18.6], [-4.501, 5.354, 18.614], [-1.579, 4.62, 18.603], [1.338, 3.888, 18.583], [-2.314, 7.539, 18.612], [0.606, 6.804, 18.605], [-0.85, 1.701, 18.581], [-11.051, 9.716, 18.568], [-8.865, 11.903, 18.568], [-8.634, 7.299, 20.894], [-5.73, 6.579, 20.91], [-6.45, 9.484, 20.895], [-3.545, 8.763, 20.909], [-5.004, 3.667, 20.905], [-2.081, 2.931, 20.886], [0.844, 2.192, 20.871], [-2.819, 5.854, 20.905], [0.105, 5.117, 20.886], [3.03, 4.378, 20.871], [-11.538, 8.019, 20.875], [-9.352, 10.204, 20.874], [-8.133, 8.983, 23.197], [-5.234, 8.262, 23.219], [-5.948, 11.168, 23.197], [-7.419, 6.078, 23.218], [-4.519, 5.36, 23.212], [-1.602, 4.631, 23.177], [1.329, 3.893, 23.154], [-2.334, 7.544, 23.212], [0.584, 6.816, 23.177], [-0.857, 1.708, 23.152], [-11.042, 9.71, 23.162], [-8.857, 11.895, 23.161], [-6.923, 7.767, 24.313], [-4.021, 7.045, 24.318], [-4.739, 9.953, 24.313], [-6.208, 4.862, 24.315], [-3.294, 4.136, 24.278], [-0.367, 3.403, 24.238], [2.556, 2.667, 24.236], [-1.11, 6.32, 24.278], [1.816, 5.587, 24.238], [0.371, 0.483, 24.236], [-9.827, 8.494, 24.277], [-7.641, 10.679, 24.275]]}, "structure_relaxed_in_r2scan": {"lattice_angstrom": [[4.37, 4.37, 0.0], [-13.11, 8.74, 0.0], [2.396, -0.801, 43.112]], "species": ["Ti", "Ti", "Ti", "Ti", "Ti", "Ti", "Ti", "Ti", "Ti", "Ti", "Ti", "Ti", "C", "C", "C", "C", "C", "C", "C", "C", "C", "C", "C", "C", "Ti", "Ti", "Ti", "Ti", "Ti", "Ti", "Ti", "Ti", "Ti", "Ti", "Ti", "Ti", "Sb", "Sb", "Sb", "Al", "Sb", "Sb", "Al", "Al", "Sb", "Al", "Al", "Al", "Sb", "Sb", "Sb", "Sb", "Sb", "Al", "Al", "Al", "Al", "Al", "Sb", "Sb", "Sb", "Sb", "Sb", "Al", "Al", "Al", "Al", "Al", "Sb", "Sb", "Sb", "Sb", "Sb", "Al", "Al", "Al", "Al", "Al", "Sb", "Sb", "Sb", "Sb", "Sb", "Al", "Al", "Al", "Al", "Al", "Sb", "Sb", "Sb", "Sb", "Sb", "Al", "Al", "Al", "Al", "Al", "Sb", "Sb", "Sb", "Sb", "Sb", "Al", "Al", "Al", "Al", "Al", "Sb", "Sb", "Sb", "Sb", "Sb", "Al", "Al", "Al", "Al", "Al", "Sb", "Al", "Sb", "Sb", "Sb", "Sb", "Sb", "Ti", "Ti", "Ti", "Ti", "Ti", "Ti", "Ti", "Ti", "Ti", "Ti", "Ti", "Ti", "C", "C", "C", "C", "C", "C", "C", "C", "C", "C", "C", "C", "Ti", "Ti", "Ti", "Ti", "Ti", "Ti", "Ti", "Ti", "Ti", "Ti", "Ti", "Ti", "C", "C", "C", "C", "C", "C", "C", "C", "C", "C", "C", "C", "Ti", "Ti", "Ti", "Ti", "Ti", "Ti", "Ti", "Ti", "Ti", "Ti", "Ti", "Ti", "Al", "Al", "Al", "Al", "Al", "Al", "Al", "Al", "Al", "Al", "Al", "Al", "Ti", "Ti", "Ti", "Ti", "Ti", "Ti", "Ti", "Ti", "Ti", "Ti", "Ti", "Ti", "C", "C", "C", "C", "C", "C", "C", "C", "C", "C", "C", "C"], "cartesian_positions_angstrom": [[-4.45, 3.721, -17.595], [-2.272, 5.903, -17.599], [0.661, 5.174, -17.604], [-1.529, 2.985, -17.601], [1.375, 2.256, -17.564], [3.562, 4.449, -17.561], [-3.013, 8.812, -17.543], [-8.828, 10.266, -17.525], [-5.194, 6.631, -17.536], [-11.008, 8.084, -17.518], [-5.925, 9.544, -17.507], [-8.109, 7.359, -17.501], [-3.209, 2.499, -16.349], [-1.039, 4.678, -16.326], [-1.774, 7.596, -16.298], [1.856, 3.981, -16.287], [-0.318, 1.79, -16.282], [-8.349, 11.973, -16.234], [-3.955, 5.407, -16.265], [-10.542, 9.792, -16.219], [-4.712, 8.299, -16.217], [-6.893, 6.124, -16.207], [-7.63, 9.066, -16.188], [-9.791, 6.874, -16.178], [-0.545, 6.373, -15.311], [-10.053, 11.499, -15.194], [-2.716, 4.184, -15.255], [-12.239, 9.291, -15.158], [-5.65, 4.899, -15.178], [0.181, 3.486, -15.214], [-3.441, 7.085, -15.176], [-4.224, 9.972, -15.128], [2.36, 5.676, -15.186], [-6.415, 7.822, -15.121], [-7.129, 10.762, -15.118], [-9.318, 8.601, -15.082], [-3.558, 2.65, -13.021], [-1.914, 5.672, -12.975], [-5.029, 6.533, -12.913], [-2.648, 8.496, -12.817], [-8.798, 10.782, -12.816], [-0.05, 1.945, -12.853], [-6.232, 9.347, -12.764], [2.16, 4.021, -12.806], [-8.45, 7.068, -12.798], [-10.95, 8.723, -12.712], [-1.97, 2.326, -10.878], [-6.629, 6.718, -10.737], [-2.26, 8.538, -10.067], [-10.923, 8.332, -10.085], [-6.495, 9.246, -10.006], [2.118, 4.224, -10.055], [-2.138, 4.697, -9.822], [-8.794, 8.837, -8.59], [-8.711, 13.065, -8.599], [-4.363, 4.329, -8.483], [-4.37, 8.796, -8.448], [-0.008, 4.337, -8.371], [0.006, 2.1, -6.949], [-8.706, 6.648, -6.96], [-8.755, 10.953, -6.95], [0.011, 6.551, -6.901], [-4.408, 6.558, -6.96], [-6.555, 10.925, -5.408], [-2.185, 6.555, -5.408], [-6.555, 6.555, -5.408], [2.185, 2.185, -5.408], [-2.185, 2.185, -5.408], [-10.925, 8.74, -3.863], [-6.555, 4.37, -3.863], [-6.555, 8.74, -3.863], [2.185, 4.37, -3.863], [-2.185, 4.37, -3.863], [-4.37, 8.74, -2.318], [0.0, 4.37, -2.318], [-4.37, 4.37, -2.318], [-8.74, 8.74, -2.318], [-8.74, 13.11, -2.318], [-8.74, 6.555, -0.772], [0.0, 6.555, -0.772], [-4.37, 6.555, -0.772], [-8.74, 10.925, -0.772], [0.0, 2.185, -0.772], [-2.185, 6.555, 0.772], [2.185, 2.185, 0.772], [-2.185, 2.185, 0.772], [-6.555, 6.555, 0.772], [-6.555, 10.925, 0.772], [-6.555, 4.37, 2.318], [2.185, 4.37, 2.318], [-2.185, 4.37, 2.318], [-6.555, 8.74, 2.318], [-10.925, 8.74, 2.318], [0.0, 4.37, 3.863], [-8.74, 8.74, 3.863], [-8.74, 13.11, 3.863], [-4.37, 4.37, 3.863], [-4.37, 8.74, 3.863], [0.0, 6.555, 5.408], [-8.74, 10.925, 5.408], [0.0, 2.185, 5.408], [-4.37, 6.555, 5.408], [-8.74, 6.555, 5.408], [2.182, 2.222, 6.889], [-6.558, 6.514, 7.115], [-6.562, 10.862, 6.925], [-2.177, 2.143, 6.864], [-2.194, 6.584, 6.987], [-11.109, 8.738, 8.301], [-2.092, 4.29, 8.359], [2.217, 4.385, 8.436], [-6.475, 8.825, 8.664], [-2.245, 8.651, 8.765], [-8.924, 8.968, 9.648], [0.068, 4.316, 9.966], [-4.192, 4.268, 9.988], [-0.014, 0.097, 10.01], [-3.271, 8.66, 11.451], [-8.952, 10.985, 11.436], [-6.456, 9.316, 11.479], [0.601, 6.468, 11.528], [-5.576, 6.413, 11.545], [-8.886, 7.122, 11.543], [0.528, 2.191, 11.544], [-2.512, 5.838, 11.592], [-4.715, 9.91, 13.789], [-6.898, 7.755, 13.787], [2.542, 2.656, 13.778], [-3.274, 4.131, 13.813], [0.341, 0.464, 13.783], [-3.969, 7.051, 13.83], [-7.59, 10.665, 13.813], [-9.804, 8.483, 13.816], [1.846, 5.607, 13.84], [-6.171, 4.856, 13.867], [-0.368, 3.411, 13.849], [-1.076, 6.325, 13.893], [-11.061, 9.72, 14.828], [1.328, 3.895, 14.855], [-8.856, 11.886, 14.862], [-8.132, 8.982, 14.865], [-7.394, 6.064, 14.888], [-0.834, 1.709, 14.892], [-5.92, 11.173, 14.888], [-4.473, 5.348, 14.912], [-5.216, 8.25, 14.894], [-1.589, 4.627, 14.912], [-2.297, 7.532, 14.934], [0.634, 6.803, 14.934], [3.041, 4.365, 16.186], [-11.528, 8.015, 16.174], [-9.345, 10.203, 16.175], [-6.424, 9.471, 16.19], [-8.61, 7.284, 16.186], [0.855, 2.186, 16.184], [-5.699, 6.566, 16.206], [-3.523, 8.746, 16.21], [-2.059, 2.92, 16.212], [-2.793, 5.833, 16.218], [-4.966, 3.654, 16.224], [0.132, 5.102, 16.217], [-6.917, 7.776, 17.488], [-4.006, 7.05, 17.51], [-4.733, 9.962, 17.488], [-6.188, 4.864, 17.511], [-3.271, 4.133, 17.512], [-0.356, 3.401, 17.498], [2.556, 2.671, 17.472], [-1.086, 6.319, 17.513], [1.829, 5.585, 17.493], [0.37, 0.486, 17.47], [-9.83, 8.502, 17.473], [-7.644, 10.687, 17.471], [-8.142, 9.0, 18.564], [-5.231, 8.276, 18.583], [-5.957, 11.185, 18.566], [-7.416, 6.09, 18.581], [-4.5, 5.36, 18.592], [-1.58, 4.624, 18.589], [1.337, 3.893, 18.572], [-2.316, 7.543, 18.592], [0.606, 6.81, 18.592], [-0.85, 1.707, 18.572], [-11.051, 9.721, 18.557], [-8.865, 11.909, 18.557], [-8.638, 7.312, 20.88], [-5.737, 6.596, 20.892], [-6.45, 9.498, 20.88], [-3.553, 8.773, 20.893], [-5.01, 3.675, 20.887], [-2.083, 2.943, 20.871], [0.838, 2.199, 20.857], [-2.825, 5.861, 20.887], [0.103, 5.13, 20.872], [3.03, 4.39, 20.858], [-11.54, 8.026, 20.861], [-9.356, 10.21, 20.861], [-8.131, 8.985, 23.187], [-5.231, 8.267, 23.208], [-5.944, 11.171, 23.188], [-7.417, 6.083, 23.21], [-4.515, 5.364, 23.2], [-1.597, 4.635, 23.163], [1.335, 3.898, 23.139], [-2.33, 7.548, 23.197], [0.588, 6.821, 23.16], [-0.852, 1.712, 23.136], [-11.038, 9.711, 23.152], [-8.852, 11.898, 23.154], [-6.918, 7.768, 24.299], [-4.015, 7.046, 24.297], [-4.733, 9.954, 24.3], [-6.2, 4.861, 24.295], [-3.284, 4.136, 24.255], [-0.358, 3.404, 24.214], [2.564, 2.668, 24.217], [-1.102, 6.321, 24.258], [1.825, 5.592, 24.213], [0.378, 0.485, 24.219], [-9.821, 8.495, 24.264], [-7.637, 10.68, 24.261]]}}, {"contact_face": "(0001)", "contact_strains_percent": [4.4, -3.9], "area_angstrom2": 114.6, "formula": "C84Al79Sb48Ti126", "electron_barrier_eV": 1.04, "hole_barrier_eV": 0.53, "interface_energy_J_per_m2": 1.04, "rough_electron_barriers_at_the_semiconductors_upper_and_lower_faces_from_the_field_in_its_middle_eV": [0.98, 1.1], "k_mesh": [4, 2, 1], "largest_force_eV_per_angstrom": 0.109, "relaxation_settled": true, "thickest_mixed_layer_angstrom": 0.0, "contact_atoms": 238, "contact_atoms_over_3.6_angstrom_from_the_semiconductors": 204, "structure_from_the_learned_potential": {"lattice_angstrom": [[4.37, 4.37, 0.0], [-13.11, 13.11, 0.0], [-6.297, 5.135, 49.992]], "species": ["Ti", "Ti", "Ti", "Ti", "Ti", "Ti", "Ti", "Ti", "Ti", "Ti", "Ti", "Ti", "Ti", "Ti", "C", "C", "C", "C", "C", "C", "C", "C", "C", "C", "C", "C", "C", "C", "Ti", "Ti", "Ti", "Ti", "Ti", "Ti", "Ti", "Ti", "Ti", "Ti", "Ti", "Ti", "Ti", "Ti", "Al", "Al", "Al", "Al", "Al", "Sb", "Al", "Al", "Al", "Sb", "Sb", "Sb", "Sb", "Sb", "Al", "Al", "Al", "Al", "Al", "Al", "Sb", "Sb", "Sb", "Sb", "Sb", "Sb", "Al", "Al", "Al", "Al", "Al", "Al", "Sb", "Sb", "Sb", "Sb", "Sb", "Sb", "Al", "Al", "Al", "Al", "Al", "Al", "Sb", "Sb", "Sb", "Sb", "Sb", "Sb", "Al", "Al", "Al", "Al", "Al", "Al", "Sb", "Sb", "Sb", "Sb", "Sb", "Sb", "Al", "Al", "Al", "Al", "Al", "Al", "Sb", "Sb", "Sb", "Sb", "Sb", "Sb", "Al", "Al", "Al", "Al", "Al", "Al", "Sb", "Sb", "Sb", "Sb", "Sb", "Sb", "Al", "Al", "Al", "Al", "Al", "Al", "Sb", "Al", "Sb", "Sb", "Sb", "Sb", "Sb", "Ti", "Ti", "Ti", "Ti", "Ti", "Ti", "Ti", "Ti", "Ti", "Ti", "Ti", "Ti", "Ti", "Ti", "C", "C", "C", "C", "C", "C", "C", "C", "C", "C", "C", "C", "C", "C", "Ti", "Ti", "Ti", "Ti", "Ti", "Ti", "Ti", "Ti", "Ti", "Ti", "Ti", "Ti", "Ti", "Ti", "C", "C", "C", "C", "C", "C", "C", "C", "C", "C", "C", "C", "C", "C", "Ti", "Ti", "Ti", "Ti", "Ti", "Ti", "Ti", "Ti", "Ti", "Ti", "Ti", "Ti", "Ti", "Ti", "Al", "Al", "Al", "Al", "Al", "Al", "Al", "Al", "Al", "Al", "Al", "Al", "Al", "Al", "Ti", "Ti", "Ti", "Ti", "Ti", "Ti", "Ti", "Ti", "Ti", "Ti", "Ti", "Ti", "Ti", "Ti", "C", "C", "C", "C", "C", "C", "C", "C", "C", "C", "C", "C", "C", "C", "Ti", "Ti", "Ti", "Ti", "Ti", "Ti", "Ti", "Ti", "Ti", "Ti", "Ti", "Ti", "Ti", "Ti", "C", "C", "C", "C", "C", "C", "C", "C", "C", "C", "C", "C", "C", "C", "Ti", "Ti", "Ti", "Ti", "Ti", "Ti", "Ti", "Ti", "Ti", "Ti", "Ti", "Ti", "Ti", "Ti", "Al", "Al", "Al", "Al", "Al", "Al", "Al", "Al", "Al", "Al", "Al", "Al", "Al", "Al", "Ti", "Ti", "Ti", "Ti", "Ti", "Ti", "Ti", "Ti", "Ti", "Ti", "Ti", "Ti", "Ti", "Ti", "C", "C", "C", "C", "C", "C", "C", "C", "C", "C", "C", "C", "C", "C"], "cartesian_positions_angstrom": [[-6.5, 8.18, -15.401], [-4.318, 10.362, -15.4], [-1.5, 9.428, -15.396], [-3.688, 7.242, -15.395], [-4.945, 13.485, -15.379], [-0.259, 3.198, -15.374], [1.93, 5.384, -15.373], [-0.884, 6.315, -15.383], [-7.132, 11.292, -15.373], [-10.553, 15.364, -15.355], [-3.069, 4.127, -15.376], [-12.74, 13.179, -15.353], [-9.934, 12.237, -15.353], [-7.75, 14.422, -15.352], [-4.823, 8.59, -14.126], [-2.635, 10.78, -14.114], [1.409, 3.617, -14.079], [-5.459, 11.693, -14.091], [-0.774, 1.428, -14.071], [-7.641, 9.522, -14.086], [0.781, 6.743, -14.079], [-2.021, 7.657, -14.085], [-1.405, 4.555, -14.076], [-4.216, 5.473, -14.083], [-6.085, 14.826, -14.052], [-8.263, 12.64, -14.046], [-11.068, 13.598, -14.037], [-8.89, 15.786, -14.029], [-3.773, 12.112, -13.04], [-3.151, 9.038, -13.042], [0.27, 4.993, -13.013], [0.894, 1.88, -12.995], [-5.335, 6.856, -13.021], [-5.952, 9.91, -13.012], [-6.572, 13.037, -12.988], [-2.55, 5.907, -13.002], [-1.906, 2.793, -12.992], [-8.772, 10.866, -12.982], [3.064, 4.056, -12.976], [-11.575, 11.837, -12.967], [-0.355, 8.089, -12.99], [-9.381, 14.022, -12.962], [-4.27, 10.369, -10.782], [-4.809, 13.318, -10.747], [-3.82, 7.614, -10.759], [-0.24, 3.345, -10.743], [-9.9, 12.272, -10.684], [-12.722, 13.309, -10.68], [-2.934, 4.045, -10.687], [-6.551, 8.168, -10.713], [1.925, 5.562, -10.688], [-10.567, 15.419, -10.652], [-7.07, 11.165, -10.65], [-0.988, 6.312, -10.653], [-1.491, 9.632, -10.63], [-7.394, 14.407, -10.584], [-8.944, 13.13, -8.468], [-4.199, 4.372, -8.478], [-5.051, 8.683, -8.493], [0.661, 4.417, -8.446], [-7.98, 8.703, -8.407], [3.424, 4.492, -8.314], [-8.687, 10.911, -6.948], [-8.794, 15.363, -6.976], [-4.36, 6.571, -6.96], [-4.378, 10.888, -7.01], [0.007, 2.236, -6.946], [-0.01, 6.556, -6.937], [-2.185, 10.925, -5.408], [-6.555, 10.925, -5.408], [2.185, 6.555, -5.408], [-2.185, 6.555, -5.408], [-6.555, 15.295, -5.408], [2.185, 2.185, -5.408], [-6.555, 8.74, -3.863], [-6.555, 13.11, -3.863], [-2.185, 4.37, -3.863], [-2.185, 8.74, -3.863], [-10.925, 13.11, -3.863], [2.185, 4.37, -3.863], [0.0, 8.74, -2.318], [-4.37, 8.74, -2.318], [-8.74, 17.48, -2.318], [0.0, 4.37, -2.318], [-4.37, 13.11, -2.318], [-8.74, 13.11, -2.318], [-4.37, 6.555, -0.772], [-4.37, 10.925, -0.772], [0.0, 2.185, -0.772], [0.0, 6.555, -0.772], [-8.74, 10.925, -0.772], [-8.74, 15.295, -0.772], [2.185, 6.555, 0.772], [-2.185, 6.555, 0.772], [-6.555, 15.295, 0.772], [2.185, 2.185, 0.772], [-2.185, 10.925, 0.772], [-6.555, 10.925, 0.772], [-2.185, 4.37, 2.318], [-2.185, 8.74, 2.318], [-10.925, 13.11, 2.318], [2.185, 4.37, 2.318], [-6.555, 8.74, 2.318], [-6.555, 13.11, 2.318], [-8.74, 17.48, 3.863], [0.0, 4.37, 3.863], [-4.37, 13.11, 3.863], [-8.74, 13.11, 3.863], [0.0, 8.74, 3.863], [-4.37, 8.74, 3.863], [0.0, 2.185, 5.408], [0.0, 6.555, 5.408], [-8.74, 10.925, 5.408], [-8.74, 15.295, 5.408], [-4.37, 6.555, 5.408], [-4.37, 10.925, 5.408], [-6.569, 15.42, 6.979], [2.199, 2.101, 7.032], [-2.18, 10.974, 6.897], [-6.562, 10.937, 6.958], [2.194, 6.489, 6.955], [-2.187, 6.554, 6.918], [-1.992, 8.803, 8.363], [-2.386, 4.341, 8.406], [-6.487, 13.128, 8.431], [-11.341, 13.102, 8.609], [-6.736, 8.737, 8.476], [2.317, 4.368, 8.609], [-8.903, 12.926, 9.47], [-4.327, 8.88, 9.476], [-0.103, 4.442, 9.628], [-4.395, 4.434, 10.196], [-6.175, 13.125, 11.143], [-6.897, 8.548, 11.229], [-8.719, 10.886, 11.266], [3.061, 4.312, 11.319], [-4.428, 10.822, 11.275], [-8.583, 14.849, 11.33], [-0.539, 6.465, 11.312], [-4.261, 6.933, 11.307], [0.142, 2.53, 11.422], [-10.551, 10.582, 13.512], [-2.117, 7.7, 13.506], [-8.339, 12.796, 13.521], [-4.925, 8.767, 13.5], [-2.698, 10.992, 13.51], [-11.123, 13.816, 13.576], [-1.389, 4.624, 13.556], [1.394, 3.727, 13.66], [-5.557, 11.866, 13.61], [-7.742, 9.697, 13.622], [-0.857, 1.496, 13.688], [-8.994, 15.959, 13.685], [-4.307, 5.583, 13.643], [0.742, 6.828, 13.68], [-3.209, 9.165, 14.533], [-11.628, 12.017, 14.597], [-2.59, 6.001, 14.594], [-0.433, 8.178, 14.628], [-3.857, 12.28, 14.623], [-6.042, 10.105, 14.627], [0.22, 5.08, 14.675], [-1.944, 2.918, 14.678], [-6.682, 13.234, 14.65], [-5.4, 6.982, 14.636], [-9.468, 14.158, 14.682], [-8.874, 11.044, 14.67], [0.852, 1.965, 14.718], [3.015, 4.156, 14.803], [-9.979, 12.394, 15.937], [-3.738, 7.404, 15.914], [-1.575, 9.562, 15.915], [-4.356, 10.501, 15.914], [-7.79, 14.565, 15.957], [-6.544, 8.323, 15.923], [-3.11, 4.268, 15.948], [-5.004, 13.642, 15.943], [-7.188, 11.464, 15.943], [-0.946, 6.444, 15.957], [-12.767, 13.32, 16.001], [-0.297, 3.332, 15.996], [-10.601, 15.496, 16.016], [1.878, 5.51, 16.017], [0.728, 6.87, 17.266], [-1.454, 4.682, 17.263], [-4.264, 5.619, 17.223], [-2.698, 10.923, 17.219], [-2.078, 7.804, 17.229], [-4.879, 8.74, 17.217], [-7.69, 9.675, 17.236], [-10.496, 10.612, 17.254], [-5.503, 11.858, 17.234], [-8.31, 12.8, 17.256], [-11.111, 13.731, 17.296], [-0.818, 1.56, 17.296], [-8.924, 15.914, 17.288], [1.362, 3.744, 17.306], [-0.404, 8.238, 18.309], [-2.593, 6.05, 18.309], [-5.388, 6.98, 18.291], [-3.823, 12.285, 18.298], [-3.205, 9.168, 18.297], [-6.008, 10.1, 18.297], [-8.814, 11.034, 18.318], [-11.614, 11.969, 18.343], [-6.627, 13.217, 18.322], [-9.43, 14.155, 18.35], [0.858, 1.985, 18.366], [-1.964, 2.929, 18.342], [3.047, 4.169, 18.361], [0.218, 5.116, 18.349], [-3.101, 4.303, 20.62], [-0.918, 6.49, 20.621], [-3.721, 7.417, 20.608], [-6.52, 8.348, 20.606], [-1.534, 9.606, 20.608], [-4.337, 10.535, 20.607], [-7.14, 11.466, 20.615], [-9.945, 12.4, 20.63], [-4.955, 13.651, 20.616], [-7.758, 14.587, 20.63], [-10.574, 15.528, 20.641], [-0.288, 3.362, 20.636], [-12.76, 13.338, 20.64], [1.9, 5.547, 20.636], [-0.401, 8.235, 22.914], [-2.586, 6.05, 22.914], [-5.393, 6.984, 22.91], [-3.83, 12.288, 22.91], [-3.208, 9.169, 22.91], [-6.015, 10.103, 22.91], [-8.823, 11.039, 22.915], [-11.633, 11.976, 22.92], [-6.638, 13.224, 22.915], [-9.448, 14.161, 22.92], [0.85, 1.99, 22.921], [-1.962, 2.928, 22.919], [3.035, 4.175, 22.922], [0.223, 5.114, 22.919], [0.73, 6.872, 23.988], [-1.455, 4.687, 23.989], [-4.263, 5.622, 23.985], [-2.699, 10.926, 23.982], [-2.078, 7.807, 23.985], [-4.884, 8.741, 23.982], [-7.692, 9.675, 23.983], [-10.5, 10.612, 23.988], [-5.506, 11.86, 23.983], [-8.315, 12.797, 23.987], [-11.127, 13.736, 23.99], [-0.829, 1.564, 23.991], [-8.942, 15.92, 23.991], [1.356, 3.749, 23.991], [-3.122, 4.272, 25.286], [-0.937, 6.458, 25.286], [-3.745, 7.392, 25.284], [-6.551, 8.327, 25.283], [-1.56, 9.578, 25.284], [-4.366, 10.512, 25.283], [-7.174, 11.447, 25.283], [-9.984, 12.384, 25.286], [-4.989, 13.632, 25.283], [-7.8, 14.569, 25.286], [-10.611, 15.508, 25.287], [-0.312, 3.336, 25.288], [-12.796, 13.323, 25.288], [1.872, 5.521, 25.288], [-0.42, 8.228, 26.587], [-2.605, 6.043, 26.587], [-5.412, 6.977, 26.586], [-3.849, 12.282, 26.584], [-3.226, 9.162, 26.586], [-6.034, 10.097, 26.584], [-8.843, 11.033, 26.584], [-11.654, 11.971, 26.585], [-6.658, 13.218, 26.584], [-9.469, 14.156, 26.585], [0.83, 1.984, 26.587], [-1.981, 2.922, 26.588], [3.015, 4.169, 26.587], [0.204, 5.107, 26.588], [0.71, 6.864, 27.66], [-1.475, 4.679, 27.66], [-4.283, 5.615, 27.66], [-2.72, 10.919, 27.658], [-2.098, 7.8, 27.66], [-4.905, 8.734, 27.658], [-7.713, 9.67, 27.656], [-10.523, 10.606, 27.655], [-5.528, 11.855, 27.656], [-8.338, 12.791, 27.655], [-11.149, 13.73, 27.656], [-0.85, 1.558, 27.658], [-8.964, 15.915, 27.656], [1.335, 3.743, 27.658], [-3.153, 4.247, 29.96], [-0.969, 6.432, 29.96], [-3.771, 7.364, 29.961], [-6.576, 8.299, 29.955], [-1.586, 9.549, 29.961], [-4.391, 10.484, 29.955], [-7.201, 11.42, 29.948], [-10.013, 12.358, 29.944], [-5.016, 13.605, 29.948], [-7.829, 14.543, 29.944], [-10.644, 15.485, 29.946], [-0.347, 3.314, 29.953], [-12.829, 13.299, 29.946], [1.838, 5.498, 29.953], [0.704, 6.858, 32.258], [-1.48, 4.672, 32.259], [-4.282, 5.608, 32.265], [-2.714, 10.914, 32.256], [-2.096, 7.793, 32.265], [-4.9, 8.728, 32.256], [-7.71, 9.664, 32.243], [-10.521, 10.6, 32.233], [-5.525, 11.849, 32.242], [-8.336, 12.785, 32.232], [-11.15, 13.723, 32.228], [-0.857, 1.551, 32.239], [-8.965, 15.909, 32.23], [1.328, 3.737, 32.241], [-0.42, 8.219, 33.339], [-2.605, 6.033, 33.339], [-5.409, 6.973, 33.332], [-3.85, 12.28, 33.318], [-3.224, 9.158, 33.332], [-6.034, 10.095, 33.317], [-8.844, 11.027, 33.305], [-11.655, 11.963, 33.296], [-6.658, 13.212, 33.305], [-9.47, 14.148, 33.296], [0.825, 1.974, 33.302], [-1.987, 2.91, 33.325], [3.01, 4.16, 33.303], [0.199, 5.096, 33.325]]}, "structure_relaxed_in_r2scan": {"lattice_angstrom": [[4.37, 4.37, 0.0], [-13.11, 13.11, 0.0], [-6.288, 5.116, 49.98]], "species": ["Ti", "Ti", "Ti", "Ti", "Ti", "Ti", "Ti", "Ti", "Ti", "Ti", "Ti", "Ti", "Ti", "Ti", "C", "C", "C", "C", "C", "C", "C", "C", "C", "C", "C", "C", "C", "C", "Ti", "Ti", "Ti", "Ti", "Ti", "Ti", "Ti", "Ti", "Ti", "Ti", "Ti", "Ti", "Ti", "Ti", "Al", "Al", "Al", "Al", "Al", "Sb", "Al", "Al", "Al", "Sb", "Sb", "Sb", "Sb", "Sb", "Al", "Al", "Al", "Al", "Al", "Al", "Sb", "Sb", "Sb", "Sb", "Sb", "Sb", "Al", "Al", "Al", "Al", "Al", "Al", "Sb", "Sb", "Sb", "Sb", "Sb", "Sb", "Al", "Al", "Al", "Al", "Al", "Al", "Sb", "Sb", "Sb", "Sb", "Sb", "Sb", "Al", "Al", "Al", "Al", "Al", "Al", "Sb", "Sb", "Sb", "Sb", "Sb", "Sb", "Al", "Al", "Al", "Al", "Al", "Al", "Sb", "Sb", "Sb", "Sb", "Sb", "Sb", "Al", "Al", "Al", "Al", "Al", "Al", "Sb", "Sb", "Sb", "Sb", "Sb", "Sb", "Al", "Al", "Al", "Al", "Al", "Al", "Sb", "Al", "Sb", "Sb", "Sb", "Sb", "Sb", "Ti", "Ti", "Ti", "Ti", "Ti", "Ti", "Ti", "Ti", "Ti", "Ti", "Ti", "Ti", "Ti", "Ti", "C", "C", "C", "C", "C", "C", "C", "C", "C", "C", "C", "C", "C", "C", "Ti", "Ti", "Ti", "Ti", "Ti", "Ti", "Ti", "Ti", "Ti", "Ti", "Ti", "Ti", "Ti", "Ti", "C", "C", "C", "C", "C", "C", "C", "C", "C", "C", "C", "C", "C", "C", "Ti", "Ti", "Ti", "Ti", "Ti", "Ti", "Ti", "Ti", "Ti", "Ti", "Ti", "Ti", "Ti", "Ti", "Al", "Al", "Al", "Al", "Al", "Al", "Al", "Al", "Al", "Al", "Al", "Al", "Al", "Al", "Ti", "Ti", "Ti", "Ti", "Ti", "Ti", "Ti", "Ti", "Ti", "Ti", "Ti", "Ti", "Ti", "Ti", "C", "C", "C", "C", "C", "C", "C", "C", "C", "C", "C", "C", "C", "C", "Ti", "Ti", "Ti", "Ti", "Ti", "Ti", "Ti", "Ti", "Ti", "Ti", "Ti", "Ti", "Ti", "Ti", "C", "C", "C", "C", "C", "C", "C", "C", "C", "C", "C", "C", "C", "C", "Ti", "Ti", "Ti", "Ti", "Ti", "Ti", "Ti", "Ti", "Ti", "Ti", "Ti", "Ti", "Ti", "Ti", "Al", "Al", "Al", "Al", "Al", "Al", "Al", "Al", "Al", "Al", "Al", "Al", "Al", "Al", "Ti", "Ti", "Ti", "Ti", "Ti", "Ti", "Ti", "Ti", "Ti", "Ti", "Ti", "Ti", "Ti", "Ti", "C", "C", "C", "C", "C", "C", "C", "C", "C", "C", "C", "C", "C", "C"], "cartesian_positions_angstrom": [[-6.511, 8.193, -15.412], [-4.327, 10.378, -15.415], [-1.511, 9.453, -15.408], [-3.697, 7.266, -15.411], [-4.954, 13.501, -15.384], [-0.265, 3.215, -15.385], [1.924, 5.409, -15.383], [-0.894, 6.337, -15.392], [-7.139, 11.308, -15.381], [-10.559, 15.381, -15.36], [-3.079, 4.15, -15.39], [-12.751, 13.199, -15.354], [-9.945, 12.252, -15.352], [-7.758, 14.438, -15.353], [-4.839, 8.606, -14.142], [-2.648, 10.797, -14.122], [1.39, 3.636, -14.096], [-5.467, 11.703, -14.108], [-0.793, 1.453, -14.075], [-7.653, 9.53, -14.104], [0.776, 6.767, -14.093], [-2.034, 7.681, -14.103], [-1.418, 4.576, -14.098], [-4.228, 5.504, -14.111], [-6.096, 14.84, -14.055], [-8.27, 12.644, -14.059], [-11.083, 13.617, -14.048], [-8.9, 15.802, -14.038], [-3.796, 12.128, -13.056], [-3.175, 9.052, -13.077], [0.256, 5.017, -13.052], [0.883, 1.906, -13.023], [-5.344, 6.873, -13.048], [-5.971, 9.928, -13.036], [-6.58, 13.043, -13.005], [-2.565, 5.93, -13.023], [-1.92, 2.828, -13.006], [-8.782, 10.871, -12.999], [3.038, 4.071, -13.008], [-11.59, 11.847, -12.98], [-0.362, 8.123, -13.034], [-9.39, 14.02, -12.99], [-4.29, 10.347, -10.817], [-4.828, 13.252, -10.732], [-3.821, 7.621, -10.782], [-0.232, 3.442, -10.757], [-9.887, 12.307, -10.701], [-12.788, 13.381, -10.706], [-2.954, 4.066, -10.697], [-6.532, 8.227, -10.742], [1.845, 5.523, -10.712], [-10.544, 15.39, -10.662], [-7.087, 11.141, -10.648], [-0.972, 6.374, -10.702], [-1.473, 9.622, -10.681], [-7.38, 14.429, -10.627], [-8.923, 13.09, -8.483], [-4.138, 4.335, -8.466], [-5.068, 8.671, -8.484], [0.633, 4.315, -8.454], [-8.028, 8.742, -8.413], [3.44, 4.452, -8.284], [-8.686, 10.912, -6.919], [-8.785, 15.324, -6.978], [-4.373, 6.543, -6.962], [-4.376, 10.893, -7.022], [0.026, 2.186, -6.917], [-0.01, 6.504, -6.956], [-2.185, 10.925, -5.408], [-6.555, 10.925, -5.408], [2.185, 6.555, -5.408], [-2.185, 6.555, -5.408], [-6.555, 15.295, -5.408], [2.185, 2.185, -5.408], [-6.555, 8.74, -3.863], [-6.555, 13.11, -3.863], [-2.185, 4.37, -3.863], [-2.185, 8.74, -3.863], [-10.925, 13.11, -3.863], [2.185, 4.37, -3.863], [0.0, 8.74, -2.318], [-4.37, 8.74, -2.318], [-8.74, 17.48, -2.318], [0.0, 4.37, -2.318], [-4.37, 13.11, -2.318], [-8.74, 13.11, -2.318], [-4.37, 6.555, -0.772], [-4.37, 10.925, -0.772], [0.0, 2.185, -0.772], [0.0, 6.555, -0.772], [-8.74, 10.925, -0.772], [-8.74, 15.295, -0.772], [2.185, 6.555, 0.772], [-2.185, 6.555, 0.772], [-6.555, 15.295, 0.772], [2.185, 2.185, 0.772], [-2.185, 10.925, 0.772], [-6.555, 10.925, 0.772], [-2.185, 4.37, 2.318], [-2.185, 8.74, 2.318], [-10.925, 13.11, 2.318], [2.185, 4.37, 2.318], [-6.555, 8.74, 2.318], [-6.555, 13.11, 2.318], [-8.74, 17.48, 3.863], [0.0, 4.37, 3.863], [-4.37, 13.11, 3.863], [-8.74, 13.11, 3.863], [0.0, 8.74, 3.863], [-4.37, 8.74, 3.863], [0.0, 2.185, 5.408], [0.0, 6.555, 5.408], [-8.74, 10.925, 5.408], [-8.74, 15.295, 5.408], [-4.37, 6.555, 5.408], [-4.37, 10.925, 5.408], [-6.563, 15.416, 6.98], [2.196, 2.102, 7.034], [-2.176, 10.962, 6.9], [-6.557, 10.948, 6.964], [2.191, 6.488, 6.959], [-2.188, 6.544, 6.92], [-1.993, 8.789, 8.376], [-2.394, 4.334, 8.414], [-6.448, 13.137, 8.462], [-11.33, 13.104, 8.62], [-6.73, 8.731, 8.485], [2.309, 4.375, 8.631], [-8.88, 12.996, 9.474], [-4.321, 8.85, 9.494], [-0.112, 4.44, 9.642], [-4.401, 4.427, 10.218], [-6.188, 13.168, 11.19], [-6.867, 8.565, 11.228], [-8.701, 10.969, 11.304], [2.946, 4.376, 11.361], [-4.419, 10.796, 11.304], [-8.54, 14.893, 11.344], [-0.605, 6.456, 11.337], [-4.263, 6.91, 11.328], [0.111, 2.537, 11.437], [-10.531, 10.588, 13.552], [-2.115, 7.726, 13.55], [-8.343, 12.814, 13.57], [-4.901, 8.766, 13.513], [-2.687, 10.967, 13.534], [-11.13, 13.79, 13.586], [-1.423, 4.625, 13.596], [1.383, 3.725, 13.678], [-5.564, 11.878, 13.605], [-7.737, 9.703, 13.61], [-0.839, 1.5, 13.707], [-8.999, 15.973, 13.686], [-4.29, 5.574, 13.65], [0.764, 6.834, 13.65], [-3.216, 9.175, 14.568], [-11.641, 11.997, 14.619], [-2.589, 6.014, 14.621], [-0.426, 8.175, 14.63], [-3.854, 12.288, 14.611], [-6.044, 10.109, 14.624], [0.21, 5.088, 14.67], [-1.939, 2.909, 14.692], [-6.683, 13.241, 14.667], [-5.391, 6.978, 14.635], [-9.482, 14.163, 14.688], [-8.864, 11.046, 14.675], [0.854, 1.962, 14.726], [3.01, 4.163, 14.797], [-9.985, 12.379, 15.954], [-3.749, 7.398, 15.932], [-1.573, 9.562, 15.93], [-4.363, 10.513, 15.913], [-7.802, 14.562, 15.969], [-6.546, 8.333, 15.924], [-3.116, 4.254, 15.969], [-5.002, 13.643, 15.954], [-7.189, 11.448, 15.952], [-0.938, 6.444, 15.957], [-12.785, 13.321, 16.012], [-0.3, 3.32, 16.005], [-10.604, 15.497, 16.017], [1.875, 5.506, 16.021], [0.723, 6.862, 17.269], [-1.459, 4.676, 17.264], [-4.27, 5.613, 17.227], [-2.704, 10.919, 17.212], [-2.083, 7.799, 17.23], [-4.888, 8.736, 17.213], [-7.695, 9.668, 17.236], [-10.504, 10.606, 17.254], [-5.511, 11.853, 17.23], [-8.321, 12.789, 17.254], [-11.12, 13.724, 17.295], [-0.83, 1.553, 17.302], [-8.938, 15.909, 17.293], [1.355, 3.736, 17.304], [-0.418, 8.236, 18.314], [-2.603, 6.047, 18.309], [-5.406, 6.978, 18.291], [-3.835, 12.28, 18.296], [-3.22, 9.166, 18.292], [-6.019, 10.095, 18.296], [-8.826, 11.029, 18.323], [-11.63, 11.961, 18.34], [-6.64, 13.21, 18.318], [-9.446, 14.147, 18.348], [0.843, 1.98, 18.368], [-1.976, 2.924, 18.346], [3.031, 4.163, 18.372], [0.207, 5.109, 18.348], [-3.078, 4.316, 20.62], [-0.895, 6.5, 20.619], [-3.701, 7.426, 20.606], [-6.499, 8.357, 20.604], [-1.514, 9.616, 20.607], [-4.316, 10.545, 20.604], [-7.12, 11.47, 20.614], [-9.924, 12.409, 20.628], [-4.932, 13.655, 20.613], [-7.738, 14.592, 20.627], [-10.555, 15.533, 20.64], [-0.266, 3.371, 20.634], [-12.739, 13.346, 20.639], [1.92, 5.554, 20.634], [-0.41, 8.229, 22.912], [-2.594, 6.044, 22.913], [-5.402, 6.977, 22.909], [-3.841, 12.283, 22.908], [-3.218, 9.163, 22.909], [-6.026, 10.097, 22.908], [-8.834, 11.032, 22.912], [-11.645, 11.971, 22.916], [-6.649, 13.217, 22.912], [-9.46, 14.156, 22.915], [0.839, 1.984, 22.918], [-1.971, 2.923, 22.916], [3.025, 4.168, 22.917], [0.214, 5.108, 22.916], [0.728, 6.864, 23.988], [-1.458, 4.679, 23.988], [-4.266, 5.614, 23.985], [-2.703, 10.918, 23.982], [-2.081, 7.8, 23.984], [-4.889, 8.733, 23.982], [-7.696, 9.668, 23.982], [-10.506, 10.604, 23.985], [-5.511, 11.853, 23.982], [-8.321, 12.789, 23.985], [-11.132, 13.728, 23.988], [-0.833, 1.556, 23.989], [-8.947, 15.913, 23.989], [1.352, 3.741, 23.989], [-3.122, 4.269, 25.284], [-0.936, 6.454, 25.284], [-3.745, 7.389, 25.282], [-6.553, 8.324, 25.279], [-1.56, 9.574, 25.281], [-4.368, 10.509, 25.279], [-7.176, 11.444, 25.28], [-9.986, 12.382, 25.281], [-4.991, 13.629, 25.28], [-7.801, 14.567, 25.281], [-10.612, 15.505, 25.283], [-0.312, 3.333, 25.284], [-12.797, 13.32, 25.284], [1.873, 5.518, 25.284], [-0.416, 8.23, 26.581], [-2.601, 6.045, 26.581], [-5.409, 6.98, 26.579], [-3.846, 12.285, 26.577], [-3.224, 9.165, 26.579], [-6.032, 10.1, 26.577], [-8.841, 11.036, 26.576], [-11.651, 11.974, 26.578], [-6.656, 13.221, 26.577], [-9.466, 14.159, 26.578], [0.833, 1.987, 26.58], [-1.977, 2.924, 26.582], [3.018, 4.172, 26.58], [0.208, 5.11, 26.582], [0.721, 6.866, 27.654], [-1.464, 4.68, 27.654], [-4.272, 5.616, 27.653], [-2.71, 10.921, 27.651], [-2.087, 7.801, 27.653], [-4.895, 8.736, 27.651], [-7.702, 9.671, 27.648], [-10.513, 10.608, 27.648], [-5.518, 11.856, 27.649], [-8.328, 12.792, 27.648], [-11.138, 13.731, 27.65], [-0.839, 1.559, 27.652], [-8.953, 15.916, 27.649], [1.346, 3.743, 27.652], [-3.178, 4.234, 29.952], [-0.993, 6.417, 29.952], [-3.794, 7.351, 29.953], [-6.598, 8.287, 29.945], [-1.61, 9.533, 29.953], [-4.414, 10.469, 29.945], [-7.224, 11.405, 29.936], [-10.039, 12.346, 29.932], [-5.039, 13.59, 29.936], [-7.854, 14.532, 29.932], [-10.669, 15.473, 29.934], [-0.372, 3.301, 29.944], [-12.854, 13.289, 29.934], [1.813, 5.486, 29.943], [0.712, 6.864, 32.245], [-1.472, 4.679, 32.247], [-4.271, 5.612, 32.255], [-2.701, 10.919, 32.241], [-2.084, 7.798, 32.257], [-4.889, 8.736, 32.242], [-7.699, 9.671, 32.227], [-10.511, 10.607, 32.214], [-5.515, 11.857, 32.225], [-8.326, 12.794, 32.214], [-11.142, 13.73, 32.205], [-0.847, 1.557, 32.224], [-8.957, 15.916, 32.209], [1.337, 3.743, 32.223], [-0.415, 8.225, 33.334], [-2.599, 6.038, 33.33], [-5.404, 6.979, 33.321], [-3.846, 12.287, 33.302], [-3.219, 9.164, 33.323], [-6.028, 10.104, 33.303], [-8.838, 11.037, 33.286], [-11.65, 11.972, 33.278], [-6.654, 13.222, 33.288], [-9.467, 14.154, 33.275], [0.828, 1.98, 33.288], [-1.984, 2.916, 33.313], [3.012, 4.166, 33.286], [0.203, 5.101, 33.315]]}}], "notes_on_the_results": {"notes": ["the search could add or remove atoms at the chemical potentials given, as if from a reservoir, and the interface energy includes what that gained; had the two crystals been their only source, with pure elements left over, the same cells would give 1.26 J/m², or less if those elements reacted in turn"]}, "run_times": ["structure search with the learned potential PET-MAD, 3 runs (221 to 337 atoms): 1,757 to 2,564 s each on 16 vCPUs (AMD EPYC).", "r²SCAN relaxation in our DFT code (221 atoms): 493 s on 16 vCPUs (AMD EPYC).", "r²SCAN single point in our DFT code (221 atoms): 339 s on 60 vCPUs (Intel Xeon).", "r²SCAN relaxation in our DFT code (337 atoms): 357 s on 60 vCPUs (AMD EPYC).", "r²SCAN single point in our DFT code (337 atoms): 328 s on 60 vCPUs (AMD EPYC)."]}